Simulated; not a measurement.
{"formula": "SmAgSi", "space_group": "P-62m", "property": "plasma frequency and Fermi velocity", "method": {"name": "r²SCAN", "program": "Our DFT code and BoltzTraP2 26.3.1", "known_error": "In our tests on 28 metals, its plasma frequencies missed the measured ones by 13% in the median and were mostly too high, most of all in the magnets Fe and FeSn, at 1.7 and 2.6 times the measured."}, "notes": ["BoltzTraP2 interpolated the bands from 592 irreducible k-points. The sums over the Fermi surface are at 300 K, without spin–orbit coupling. The plasma frequency is Drude's, unscreened. All electrons are taken to have one mean free path λ, which isn't calculated. Correlations that make electrons heavier are left out.", "The remaining notes are on the crystal's structure and ground state.", "Sm is calculated as trivalent, with its 4f electrons held in the core, so their moment and levels are left out. Its PAW file is pslibrary's, regenerated with an added f projector that was set by agreement with VASP."], "caution": "Some of these results are doubtful; see the notes after them.", "values": {"plasma_frequency_eV": 1.32, "rms_fermi_velocity_1e5_m_per_s": 3.33, "resistivity_times_mean_free_path_1e-16_ohm_m2": 103, "lowest_plasma_frequency_eV": 0.99, "highest_plasma_frequency_eV": 1.81, "resistivity_times_mean_free_path_along_best_axis_1e-16_ohm_m2": 64.1, "resistivity_times_mean_free_path_along_worst_axis_1e-16_ohm_m2": 149}, "structure": {"cell": {"a": 7.14, "c": 4.259}, "sites": [["Sm", "3f", 0.4163, 0, 0], ["Ag", "3g", 0.7516, 0, 0.5], ["Si", "1a", 0, 0, 0], ["Si", "2d", "1/3", "2/3", 0.5]], "relaxed_in": "r²SCAN", "starting_structure": "a calculated one from the Materials Project"}, "ground_state": {"method": "r²SCAN", "program": "our DFT code", "energy_above_hull_meV_per_atom": 0, "magnetic_order_without_4f_moments": "none"}, "notes_on_the_results": {"notes": ["The plasma frequency is 0.99 eV in the ab plane and 1.81 along c, with a root mean square of 1.32. On their own k-mesh, these sums have 0.13 states per eV and atom at the Fermi level.", "The resistivity times λ is 149 × 10⁻¹⁶ Ω m² in the ab plane and 64.1 along c, with a harmonic mean of 103.", "In this method it has few carriers, whose number rests on a slight overlap of the bands, so these figures are only rough."]}, "run_times": {"this_property": ["Our DFT code, r²SCAN single point with band energies, 2 runs (9 atoms, 324 k-points): 25 s (bands at 48 k-points) and 28 s (bands at 108 k-points) on 4 vCPUs (AMD EPYC).", "Our DFT code, r²SCAN single point with band energies, 5 runs (9 atoms, 324 k-points): from 13 s (bands at 252 k-points) to 18 s (bands at 592 k-points) on 16 vCPUs (AMD EPYC), summing to 80 s.", "BoltzTraP2, band interpolation and Boltzmann transport, 4 runs (9 atoms, 5 bands): from 4 s (48 irreducible k-points) to 7 s (592 irreducible k-points) on 4 vCPUs (AMD EPYC), summing to 20 s.", "Together these used 26 vCPU-minutes."]}}